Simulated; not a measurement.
{"material": "amorphous SiO₂/largely crystalline HfO₂ with an oxide layer of 75% Pr and 25% Sr", "family": "dipole layers between amorphous silica and largely crystalline hafnia", "design": {"dopant": "Sr", "codopant": "Pr", "share": 75}, "added_cations_1e14_per_cm2": {"Pr": 5.44, "Sr": 1.81}, "method": "Learned potentials made this structure. NEP89 quenched the two films, and PET-MAD relaxed them, and then, with every mass set to 25 u, melted the middle of the stack at 5000 K, held it at 3200 K for 4.5 ps, cooled it to 1400 K in 9 ps and then to 100 K, and relaxed it. r²SCAN in our DFT code at 500 eV (PAW, Γ point, dipole correction) then relaxed it for up to 12 steps, towards 0.12 eV/Å. Atoms tagged 0 stayed where the potentials put them, and those tagged 2 moved as one body. The undoped stacks' and crystalline oxides' values were calculated beforehand in our DFT code, with the same PAW files. A threshold shift is the vacuum step of a blank, which is the same stack with a layer of HfO₂, less this stack's. The learned potential is poor for open 4f shells, so it melted La in place of Pr, and only the DFT relaxation tells the two apart. There Pr is trivalent, with its 4f electrons held in the core, so their levels are left out of the gap.", "check_against_measurements": "This method missed its check: for six elements, differences between mean shifts were 0.32 V off, where 0.25 was allowed and predicting no change gives 0.44. That supports a large change's direction, and not its size. The other quantities are unchecked. No measured shift was compared for Pr. Measured with Sr alone, in other stacks: the most negative of five caps of unknown dose (Kirsch et al., Applied Physics Letters, 2008), whose shifts were 0.25 to 0.6 V in size (Sivasubramani et al., VLSI Symposium 2007).", "limits": "There is no silicon channel, gate metal or fixed charge, and the layer was put at the interface by hand. The potentials have no explicit long-range electrostatics. PET-MAD's energies favour large dipoles more than r²SCAN's do, so it probably exaggerates differences between layers. The slab's free faces can set its gap. The melt's height is fixed by an assumed volume for each oxide, which the added thickness mostly repeats.", "note": "This is one small glass. Its step scatters from glass to glass by 0.6 to 1.2 V, depending on the layer, so only the mean of many is a prediction. A state's shares are as our DFT code divides it among the atoms, and another division would give other shares.", "caution": "Some of these results are doubtful; see the notes after them.", "zero_of_the_shifts": "The blank only adds HfO₂ to HfO₂, which should shift nothing, yet its vacuum step lies 0.26 ± 0.05 V from that of the stack with no layer, for an unknown cause. So the zero of these shifts is unsure by about that much, and those from the blank were mostly more negative than the measured ones.", "threshold_shift_of_all_cells_V": {"mean": -0.801, "standard_error": 0.067, "cells": 128, "mean_from_the_stack_with_no_layer": -0.536}, "r2SCAN": {"vacuum_step_hafnia_less_silica_eV": -1.619, "slab_gap_eV": 3.911, "highest_filled_state_shares": {"O": 0.95, "Si": 0.04, "Hf": 0.0, "Pr": 0.01, "Sr": 0.0}, "lowest_empty_state_shares": {"O": 0.39, "Si": 0.0, "Hf": 0.61, "Pr": 0.0, "Sr": 0.0}, "threshold_shift_V": 0.564, "largest_force_left_eV_per_angstrom": 0.09, "dopants": {"Pr": {"effective_coordination_number": 5.62, "oxygen_bond_angstrom": 2.415, "share_of_its_oxygens_on_Si": 0.48, "share_of_its_oxygens_on_Hf": 0.52}, "Sr": {"effective_coordination_number": 5.43, "oxygen_bond_angstrom": 2.534, "share_of_its_oxygens_on_Si": 0.5, "share_of_its_oxygens_on_Hf": 0.67}}, "Si_O_Si_bridges": 42, "oxygens_on_one_Si": 12, "O_O_bonds": 0}, "structure_from_the_learned_potentials": {"cell_angstrom": [10.5, 10.5, 29.0], "elements": "O Si O O O Si Si Si Si O O Si O O Si O O Si O O O Si O O O O O Si Si Si O O O O O Si O Si O Si O O O Si Si O O O Si Si O O Si O Si O O O O O O Si O O Si O O O O O O Si Hf O O Hf O Hf O Hf O O Hf O Hf O O O O O Hf Hf Hf O O Hf O O O Hf O Hf O Hf O O O O Hf Hf Hf Hf O Hf O O O Hf O O O O O Hf O Hf O O O O Hf O O O O Hf O O O O O Hf O O Pr O O O Pr O O O O O Sr Sr Pr O O Pr Pr O Pr", "tags": "0001011010000111101011011110001101000101110000011001111010000110010101112222112111222211111122212211222211112211122221122121221111122111212222111111111111111111111", "positions_angstrom": [[9.705, 2.914, 5.124], [5.353, 4.503, 6.535], [2.316, 9.972, 5.649], [6.299, 3.628, 10.327], [0.91, 6.389, 7.465], [9.664, 4.061, 14.809], [6.525, 9.661, 10.76], [0.956, 6.766, 5.866], [2.157, 8.498, 10.975], [6.154, 0.969, 7.731], [7.594, 1.298, 5.562], [10.492, 2.656, 8.275], [0.578, 3.699, 7.179], [7.168, 8.834, 9.515], [4.886, 3.524, 9.473], [1.696, 7.352, 9.89], [1.922, 9.931, 10.173], [9.18, 1.547, 5.901], [5.188, 10.281, 10.069], [6.654, 5.392, 6.156], [0.995, 3.596, 11.478], [1.138, 8.981, 14.059], [1.204, 1.643, 8.652], [9.456, 1.922, 11.853], [5.568, 2.895, 14.52], [6.354, 8.701, 12.029], [8.678, 4.46, 11.214], [7.882, 5.614, 7.161], [3.874, 9.891, 6.186], [2.011, 6.292, 8.65], [0.903, 0.119, 14.32], [6.976, 6.221, 10.225], [5.508, 2.968, 6.018], [0.066, 4.969, 13.84], [10.183, 0.298, 5.551], [0.75, 9.684, 6.114], [4.953, 0.424, 5.483], [7.932, 7.434, 9.421], [9.308, 1.839, 7.499], [2.307, 4.522, 10.993], [1.268, 8.555, 12.404], [2.652, 5.397, 12.284], [0.666, 5.363, 5.042], [6.073, 1.426, 6.165], [3.725, 6.947, 6.348], [9.153, 5.271, 6.317], [5.13, 4.514, 8.156], [1.886, 4.903, 9.445], [9.911, 3.321, 11.145], [10.303, 4.247, 5.858], [4.221, 5.457, 5.89], [9.809, 3.248, 9.549], [0.87, 0.077, 9.118], [9.022, 0.532, 15.557], [7.51, 4.66, 10.016], [3.804, 10.355, 7.75], [9.936, 0.154, 9.912], [2.442, 7.147, 5.412], [4.506, 8.368, 6.111], [0.769, 9.697, 7.748], [0.193, 8.203, 5.649], [0.028, 1.058, 15.347], [0.654, 0.976, 16.85], [7.91, 7.113, 7.812], [4.909, 0.551, 8.699], [3.658, 8.174, 11.41], [7.689, 4.542, 8.382], [4.387, 2.052, 9.102], [3.37, 6.848, 7.944], [2.489, 8.605, 14.893], [9.282, 7.353, 10.237], [9.113, 0.36, 11.296], [0.88, 6.558, 23.519], [0.872, 2.556, 21.951], [0.88, 5.081, 22.135], [4.378, 1.304, 23.531], [8.514, 3.059, 18.093], [5.091, 2.226, 16.368], [2.63, 5.407, 23.951], [0.9, 2.46, 19.884], [4.195, 3.839, 18.27], [9.512, 4.909, 16.226], [6.128, 3.967, 22.425], [6.13, 0.155, 23.958], [0.877, 1.3, 23.531], [7.876, 10.334, 22.137], [4.816, 1.219, 18.375], [2.611, 3.804, 20.313], [2.692, 8.996, 20.319], [4.244, 6.32, 18.14], [6.468, 4.766, 14.918], [4.216, 2.539, 19.79], [7.879, 6.556, 23.522], [4.375, 7.804, 21.944], [0.878, 10.336, 22.13], [9.652, 4.675, 18.235], [2.627, 2.597, 23.906], [7.874, 2.557, 21.946], [2.497, 1.338, 19.514], [8.042, 2.373, 19.83], [6.131, 7.847, 23.899], [7.878, 1.305, 23.53], [4.379, 10.332, 22.142], [2.628, 3.965, 22.43], [9.655, 3.841, 20.303], [5.974, 0.372, 16.231], [0.97, 9.065, 18.179], [9.228, 9.752, 12.419], [6.128, 9.219, 22.427], [9.627, 9.221, 22.416], [6.058, 10.071, 18.101], [2.452, 5.118, 18.439], [7.394, 0.675, 19.083], [4.379, 6.552, 23.526], [2.622, 7.85, 23.896], [9.621, 2.601, 23.908], [7.874, 7.807, 21.937], [1.006, 7.861, 19.752], [7.439, 6.304, 13.903], [9.629, 5.412, 23.949], [4.378, 5.08, 22.136], [3.196, 2.165, 15.987], [9.629, 7.852, 23.886], [4.286, 7.705, 19.775], [4.375, 2.553, 21.946], [2.627, 9.218, 22.422], [4.655, 5.602, 14.285], [6.332, 3.78, 16.799], [5.986, 6.444, 19.948], [6.073, 8.998, 20.188], [7.661, 7.651, 19.782], [9.63, 0.157, 23.947], [6.129, 5.405, 23.95], [9.54, 8.559, 20.157], [9.858, 1.216, 19.843], [5.965, 5.187, 18.244], [2.624, 0.155, 23.95], [8.175, 3.596, 14.383], [7.878, 5.084, 22.134], [0.881, 7.806, 21.933], [6.125, 2.598, 23.9], [9.626, 3.969, 22.43], [6.174, 3.442, 20.091], [2.609, 6.514, 19.94], [5.07, 6.699, 12.132], [7.611, 8.67, 17.963], [4.398, 8.883, 18.01], [3.833, 3.997, 10.621], [2.37, 4.164, 14.482], [7.473, 0.485, 11.059], [10.328, 8.136, 14.534], [0.972, 3.637, 18.246], [6.273, 6.228, 16.478], [8.081, 5.966, 18.616], [8.546, 7.23, 16.044], [7.414, 1.234, 13.912], [4.001, 7.194, 15.962], [2.477, 5.433, 16.382], [0.123, 2.668, 14.928], [2.642, 0.107, 17.477], [9.281, 7.301, 12.55], [0.527, 6.21, 18.614], [9.473, 10.326, 18.027]]}, "structure_after_r2SCAN": {"cell_angstrom": [10.5, 10.5, 29.0], "elements": "O Si O O O Si Si Si Si O O Si O O Si O O Si O O O Si O O O O O Si Si Si O O O O O Si O Si O Si O O O Si Si O O O Si Si O O Si O Si O O O O O O Si O O Si O O O O O O Si Hf O O Hf O Hf O Hf O O Hf O Hf O O O O O Hf Hf Hf O O Hf O O O Hf O Hf O Hf O O O O Hf Hf Hf Hf O Hf O O O Hf O O O O O Hf O Hf O O O O Hf O O O O Hf O O O O O Hf O O Pr O O O Pr O O O O O Sr Sr Pr O O Pr Pr O Pr", "tags": "0001011010000111101011011110001101000101110000011001111010000110010101112222112111222211111122212211222211112211122221122121221111122111212222111111111111111111111", "positions_angstrom": [[9.705, 2.914, 5.124], [5.353, 4.503, 6.535], [2.316, 9.972, 5.649], [6.301, 3.692, 10.345], [0.91, 6.389, 7.465], [9.462, 4.342, 14.371], [6.565, 9.718, 10.72], [0.956, 6.766, 5.866], [2.175, 8.554, 10.937], [6.154, 0.969, 7.731], [7.594, 1.298, 5.562], [10.492, 2.656, 8.275], [0.578, 3.699, 7.179], [7.238, 8.873, 9.507], [4.903, 3.53, 9.474], [1.739, 7.348, 9.895], [1.934, 9.962, 10.121], [9.18, 1.547, 5.901], [5.196, 10.265, 10.045], [6.654, 5.392, 6.156], [1.044, 3.574, 11.446], [1.023, 9.285, 13.901], [1.204, 1.643, 8.652], [9.46, 1.964, 11.808], [5.394, 3.223, 14.076], [6.372, 8.798, 11.999], [8.701, 4.504, 11.167], [7.882, 5.614, 7.161], [3.874, 9.891, 6.186], [2.011, 6.292, 8.65], [0.737, 0.432, 14.044], [7.029, 6.27, 10.182], [5.508, 2.968, 6.018], [-0.144, 5.224, 13.362], [10.183, 0.298, 5.551], [0.75, 9.684, 6.114], [4.953, 0.424, 5.483], [7.998, 7.472, 9.386], [9.308, 1.839, 7.499], [2.302, 4.534, 10.892], [1.251, 8.678, 12.329], [2.563, 5.544, 12.084], [0.666, 5.363, 5.042], [6.073, 1.426, 6.165], [3.725, 6.947, 6.348], [9.153, 5.271, 6.317], [5.13, 4.514, 8.156], [1.883, 4.864, 9.353], [9.933, 3.367, 11.129], [10.303, 4.247, 5.858], [4.221, 5.457, 5.89], [9.843, 3.296, 9.536], [0.864, 0.092, 9.094], [8.841, 0.866, 15.194], [7.534, 4.69, 10.002], [3.804, 10.355, 7.75], [9.92, 0.197, 9.845], [2.442, 7.147, 5.412], [4.506, 8.368, 6.111], [0.769, 9.697, 7.748], [0.193, 8.203, 5.649], [-0.161, 1.416, 15.011], [0.443, 1.415, 16.522], [7.91, 7.113, 7.812], [4.909, 0.551, 8.699], [3.664, 8.318, 11.409], [7.689, 4.542, 8.382], [4.409, 2.051, 9.131], [3.37, 6.848, 7.944], [2.382, 9.144, 14.806], [9.384, 7.366, 10.111], [9.113, 0.417, 11.227], [0.673, 6.95, 22.904], [0.664, 2.948, 21.336], [0.672, 5.473, 21.52], [4.17, 1.696, 22.916], [8.398, 3.371, 17.506], [4.87, 2.556, 15.881], [2.422, 5.8, 23.336], [0.694, 2.777, 19.253], [3.948, 4.099, 17.644], [9.269, 5.267, 15.714], [5.92, 4.359, 21.81], [5.922, 0.548, 23.343], [0.669, 1.693, 22.916], [7.668, 10.727, 21.522], [4.572, 1.48, 17.816], [2.392, 4.154, 19.71], [2.501, 9.368, 19.701], [4.054, 6.593, 17.653], [6.382, 5.02, 14.555], [3.964, 2.846, 19.183], [7.671, 6.949, 22.907], [4.167, 8.197, 21.329], [0.67, 10.728, 21.515], [9.463, 5.035, 17.722], [2.419, 2.99, 23.29], [7.666, 2.949, 21.33], [2.282, 1.674, 18.917], [7.835, 2.729, 19.223], [5.923, 8.239, 23.284], [7.67, 1.698, 22.914], [4.172, 10.724, 21.527], [2.42, 4.358, 21.814], [9.452, 4.221, 19.714], [5.77, 0.722, 15.662], [0.765, 9.386, 17.589], [9.213, 9.763, 12.286], [5.92, 9.611, 21.812], [9.42, 9.614, 21.8], [5.861, 10.403, 17.513], [2.234, 5.474, 17.906], [7.167, 1.052, 18.477], [4.171, 6.944, 22.911], [2.414, 8.242, 23.281], [9.413, 2.994, 23.292], [7.666, 8.199, 21.322], [0.807, 8.221, 19.162], [7.401, 6.487, 13.517], [9.422, 5.804, 23.334], [4.17, 5.473, 21.521], [2.982, 2.42, 15.418], [9.421, 8.244, 23.271], [4.081, 8.062, 19.189], [4.167, 2.945, 21.331], [2.419, 9.61, 21.806], [4.612, 5.874, 13.898], [6.171, 4.041, 16.39], [5.792, 6.825, 19.427], [5.855, 9.382, 19.584], [7.456, 8.018, 19.212], [9.422, 0.55, 23.332], [5.921, 5.798, 23.335], [9.337, 8.951, 19.563], [9.616, 1.577, 19.365], [5.77, 5.481, 17.795], [2.416, 0.547, 23.335], [8.014, 3.788, 13.964], [7.67, 5.476, 21.519], [0.673, 8.198, 21.318], [5.918, 2.99, 23.285], [9.419, 4.361, 21.815], [5.958, 3.842, 19.462], [2.401, 6.88, 19.396], [5.162, 6.788, 11.848], [7.432, 9.035, 17.401], [4.231, 9.159, 17.375], [3.837, 4.021, 10.596], [2.163, 4.341, 14.133], [7.472, 0.578, 10.969], [10.296, 8.373, 14.42], [0.77, 4.008, 17.659], [6.131, 6.527, 16.052], [7.906, 6.323, 18.124], [8.352, 7.591, 15.645], [7.17, 1.482, 13.562], [3.867, 7.449, 15.478], [2.282, 5.8, 15.872], [-0.025, 3.006, 14.534], [2.452, 0.336, 16.794], [9.385, 7.33, 12.402], [0.332, 6.572, 18.046], [9.281, 10.654, 17.577]]}, "notes_on_the_results": {"known_limit": "Where our DFT code holds a lanthanide's 4f shell in the core, it uses pslibrary's PAW files with an added f projector. That projector was set by agreement with VASP, so a repeat in VASP isn't wholly independent. "}, "run_times": ["melt and quench of 2 cells with the learned potential PET-MAD, 64 runs (163 atoms): 2,326 to 5,967 s each on 4 vCPUs (AMD EPYC, Intel Xeon).", "r²SCAN relaxation in our DFT code, 128 runs (163 atoms): 181 to 1,067 s each on 16 vCPUs (AMD EPYC, Intel Xeon).", "HSE06 single point in our DFT code, 4 runs (163 atoms): 485 to 1,467 s each on 16 vCPUs (AMD EPYC, Intel Xeon)."]}